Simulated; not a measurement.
{"formula": "Cs5Au4Cl", "space_group": "Immm", "property": "orbital make-up of the electronic states", "method": {"name": "r²SCAN, with Löwdin's projections of the states", "program": "our DFT code", "known_error": "In our tests on 61 crystals, our DFT code and VASP agreed within 0.05 eV on a centre and 1 point on a share nine times in ten, but another choice of orbitals often changes a share by 10 to 60% of itself, and typically moves a centre by 0.1 eV, or by 0.3 for an early metal's d and 0.7 for a metal's p."}, "notes": ["Our DFT code projects the states on free atoms' orbitals, made orthogonal by Löwdin's method, and our own script averages over energy, so counts and shares are approximate.", "A shell's centre is the mean energy of the middle 80% of its filled states, over all its element's atoms, and its marks are the means around their 10% and 90% points. Its count includes its share of the bonds, so a formally empty shell has one too.", "Energies are from the valence-band top, and states are counted down to −12 eV, or −17 for Cs 5p and Cl 3p. A shell may have gaps between its marks, so its centre is a mean and needn't be a level. Weight in a distant band can pull a mark far out, and the centre too.", "The shares of the highest filled and the lowest empty state are means over any states that are degenerate with them. Those within 0.3 eV can differ, since a flatter band nearby can outweigh that state.", "The empty d shell of Cs isn't projected on, so the other atoms' shares take in part of that weight.", "These states are calculated without spin–orbit coupling, which would split Au 5d and Cs 5p.", "The remaining notes are on the crystal's structure and ground state.", "In an intermetallic compound, boride, carbide or silicide of a transition metal, the gap in r²SCAN can be too wide as well as too narrow."], "caution": "Some of these results are doubtful; see the notes after them.", "structure": {"cell": {"a": 5.085, "b": 7.213, "c": 25.62}, "sites": [["Cs", "2a", 0, 0, 0], ["Cs", "4i", 0, 0, 0.2017], ["Cs", "4i", 0, 0, 0.4056], ["Au", "4j", 0.5, 0, 0.1004], ["Au", "4j", 0.5, 0, 0.3029], ["Cl", "2d", 0.5, 0, 0.5]], "relaxed_in": "r²SCAN", "starting_structure": "a calculated one from the Alexandria database"}, "values": {"filled_shells": {"Cs 5p": {"electrons_per_atom": 6.0, "centre_eV": -7.72, "lower_mark_eV": -7.9, "upper_mark_eV": -7.6}, "Au 5d": {"electrons_per_atom": 10.0, "centre_eV": -1.36, "lower_mark_eV": -1.5, "upper_mark_eV": -1.3}, "Cl 3p": {"electrons_per_atom": 5.8, "centre_eV": -1.95, "lower_mark_eV": -2.1, "upper_mark_eV": -1.8}}, "shares_within_0.3_eV_of_the_valence_band_top_percent": {"Au 5d": 1, "the rest": 98}, "shares_within_0.3_eV_of_the_conduction_band_bottom_percent": {"Cl 3p": 1, "the rest": 99}, "shares_of_the_highest_filled_state_percent": {"Au 5d": 1, "the rest": 99}, "shares_of_the_lowest_empty_state_percent": {"Cl 3p": 1, "the rest": 99}}, "ground_state": {"method": "r²SCAN", "program": "our DFT code", "energy_above_hull_meV_per_atom": 54, "magnetic_order": "none"}, "notes_on_the_results": {"notes": ["The highest energy at which Cs 5p holds most of the states is −7.54 eV, and the next band begins 5.40 eV above that.", "The rest of the states lies in shells that aren't named, such as most elements' outer s, or in no orbital, as between the atoms. At the valence-band top and conduction-band bottom it is so large that the named shells are a poor description. Most metals' empty p shells aren't projected on, so their neighbours' counts and shares take in part of that weight."]}, "run_times": {"this_property": ["Our DFT code, r²SCAN single point with density of states (10 atoms, 5×5×5 k-mesh, 11×11×11 k-mesh for the density of states): 82 s on 16 vCPUs (Intel Xeon)."]}}